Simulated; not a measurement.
{"material": "monolayer SnS₂ on Co(0001)", "family": "contacts to monolayer semiconductors", "design": {"channel": "SnS2", "contact": "Co", "face": null}, "system": "monolayer SnS₂ on Co(0001)", "channel": "SnS₂", "contact": "Co", "contact_structure": "hcp", "contact_face": "(0001)", "method": "One unstrained sheet on a slab of the contact, relaxed in r²SCAN+rVV10 by our DFT code, with 0.1 eV of Gaussian smearing, from a structure that the learned potential PET-MAD had chosen and relaxed. The free sheet's HSE06 band edges, with spin–orbit shifts from r²SCAN in VASP, are placed by the electrostatic potential at the sheet's innermost atoms. The values are the cells' weighted mean.", "check_against_measurements": {"summary": "Against published spectra of 18 monolayers on clean conductors (such as those of Bruix et al.), hole barriers were 0.20 eV off (root mean square, and 0.64 at worst), and the change from one channel to another 0.13 eV off, while three monolayer transistors' electron barriers (Xing et al. and Liu et al.) were 0.16 to 0.63 eV under the calculated ones. The change from one contact to another is much less sure: in those spectra it was 0.23 eV off, no better than predicting no change (0.20), and in devices, mostly of thicker flakes that were calculated as one sheet, it was 0.34 eV off against 0.42, a gain that rests on one laboratory's series, with only 5 of 14 large calculated changes measured at half their size or more. One more measured contact gave no result, as its relaxation didn't settle. A later comparison, with one spectrum each of MoSSe, WSSe, PtTe₂, phosphorene, arsenene and PbI₂ (such as that of Sakano et al.), was worse: their hole barriers were 0.38 eV off (0.73 for phosphorene), and a change of channel 0.41 eV, against 0.73 for predicting none. Beyond those, only the dichalcogenides of Mo and W, PtSe₂, InSe and GaSe were compared. The other properties, the metallic compounds and most of the other contacts weren't.", "properties": {"electron barrier": {"bar": "missed, with an error of 0.23 eV in a change of contact in spectra, against 0.20 for predicting no change, though it met the bar in devices and, over all the spectra, for a change of channel", "least_change_taken_as_resolved": "0.45 eV"}, "hole barrier": {"bar": "missed, with an error of 0.23 eV in a change of contact in spectra, against 0.20 for predicting no change, though it met the bar in devices and, over all the spectra, for a change of channel", "least_change_taken_as_resolved": "0.45 eV"}}, "failed": {"a barrier's change between two contacts, against spectra": "an error in a change of 0.23 eV, against a bar of 0.40 and 0.20 for predicting no change, though it beat that against devices"}}, "limits": "This is an ideal, clean and static contact to an undoped sheet, unlike a metal that is evaporated straight onto one. The free sheet's edges are moved rigidly, which leaves out the contact's screening of the gap and the mixing of their states. Barriers read from transistors can be far lower. Only pure Fe, Co and Ni have spin, and no charge density wave is looked for. The sheet can shift one thin slab's work function by up to about 0.3 eV.", "caution": "Some of these results are doubtful; see the notes after them.", "definitions": "The electron barrier is the sheet's conduction edge less the Fermi level, and the hole barrier the Fermi level less its valence edge. The spacing is between the two facing planes of atoms. The work of separation parts the two without letting either relax.", "free_sheet": {"structure": "1T", "lattice_A": [3.655, 3.655], "ionisation_energy_eV": 7.399, "electron_affinity_eV": 4.935}, "values": {"electron_barrier_eV": 0.341, "hole_barrier_eV": 2.122, "work_function_of_slab_underside_eV": 5.149, "vacuum_level_change_on_adding_sheet_eV": 0.088, "rigid_work_of_separation_J_per_m2": 3.328, "spacing_between_outer_planes_A": 1.787}, "cells": [{"contact_thickness": "5 planes", "contact_strains": [-0.0109, -0.0109], "area_A2": 46.28, "weight": 0.5, "values": {"electron_barrier_eV": 0.354, "hole_barrier_eV": 2.109, "work_function_of_slab_underside_eV": 5.15, "vacuum_level_change_on_adding_sheet_eV": 0.101, "rigid_work_of_separation_J_per_m2": 3.408, "spacing_between_outer_planes_A": 1.785}, "largest_force_eV_per_A": 0.032, "structure_from_learned_potential": {"cell_A": [[7.31, 0.0, 0.0], [-3.655, 6.331, 0.0], [0.0, 0.0, 27.332]], "symbols": ["Sn", "S", "S", "Sn", "S", "S", "Sn", "S", "S", "Sn", "S", "S", "Co", "Co", "Co", "Co", "Co", "Co", "Co", "Co", "Co", "Co", "Co", "Co", "Co", "Co", "Co", "Co", "Co", "Co", "Co", "Co", "Co", "Co", "Co", "Co", "Co", "Co", "Co", "Co", "Co", "Co", "Co", "Co", "Co", "Co", "Co", "Co", "Co", "Co", "Co", "Co", "Co", "Co", "Co", "Co", "Co"], "positions_A": [[-0.0, 0.731, 18.8], [-0.001, 2.805, 20.332], [2.091, 1.608, 16.418], [-1.796, 3.842, 18.8], [-1.843, 5.964, 20.25], [0.002, 5.229, 16.416], [3.657, 0.695, 18.854], [3.653, 2.824, 20.249], [5.221, 1.612, 16.421], [1.794, 3.843, 18.799], [1.842, 5.963, 20.253], [3.657, 4.926, 16.347], [4.89, -0.006, 15.011], [3.655, 2.13, 15.012], [2.422, -0.007, 15.008], [2.44, 4.223, 14.757], [1.181, 2.132, 14.668], [-0.0, -0.002, 14.758], [-0.0, 4.177, 14.667], [6.129, 2.132, 14.668], [4.872, 4.222, 14.756], [0.0, 5.628, 12.799], [2.437, 1.407, 12.799], [-2.437, 5.628, 12.799], [1.218, 3.517, 12.799], [0.0, 1.407, 12.799], [2.437, 5.628, 12.799], [-1.218, 3.517, 12.799], [4.874, 1.407, 12.799], [3.655, 3.517, 12.799], [4.874, 0.0, 10.857], [3.655, 2.11, 10.857], [2.437, 0.0, 10.857], [2.437, 4.221, 10.857], [1.218, 2.11, 10.857], [0.0, 0.0, 10.857], [0.0, 4.221, 10.857], [6.092, 2.11, 10.857], [4.874, 4.221, 10.857], [0.0, 5.628, 8.898], [2.437, 1.407, 8.898], [-2.437, 5.628, 8.898], [1.218, 3.517, 8.898], [0.0, 1.407, 8.898], [2.437, 5.628, 8.898], [-1.218, 3.517, 8.898], [4.874, 1.407, 8.898], [3.655, 3.517, 8.898], [4.874, 0.0, 7.0], [3.655, 2.11, 7.0], [2.437, 0.0, 7.0], [2.437, 4.221, 7.0], [1.218, 2.11, 7.0], [0.0, 0.0, 7.0], [0.0, 4.221, 7.0], [6.092, 2.11, 7.0], [4.874, 4.221, 7.0]]}, "structure_after_dft": {"cell_A": [[7.31, 0.0, 0.0], [-3.655, 6.331, 0.0], [0.0, 0.0, 27.332]], "symbols": ["Sn", "S", "S", "Sn", "S", "S", "Sn", "S", "S", "Sn", "S", "S", "Co", "Co", "Co", "Co", "Co", "Co", "Co", "Co", "Co", "Co", "Co", "Co", "Co", "Co", "Co", "Co", "Co", "Co", "Co", "Co", "Co", "Co", "Co", "Co", "Co", "Co", "Co", "Co", "Co", "Co", "Co", "Co", "Co", "Co", "Co", "Co", "Co", "Co", "Co", "Co", "Co", "Co", "Co", "Co", "Co"], "positions_A": [[0.001, 0.703, 18.618], [0.001, 2.815, 20.072], [2.0, 1.661, 16.778], [-1.828, 3.871, 18.618], [-1.856, 5.963, 20.143], [0.002, 5.122, 16.778], [3.656, 0.704, 18.83], [3.656, 2.848, 20.142], [5.313, 1.66, 16.778], [1.83, 3.871, 18.618], [1.858, 5.963, 20.143], [3.657, 4.925, 16.573], [4.892, -0.009, 15.181], [3.656, 2.131, 15.181], [2.419, -0.01, 15.183], [2.425, 4.214, 14.835], [1.2, 2.122, 14.81], [0.0, 0.015, 14.834], [0.001, 4.199, 14.81], [6.112, 2.122, 14.81], [4.887, 4.214, 14.834], [0.0, 5.628, 12.894], [2.437, 1.407, 12.894], [-2.437, 5.628, 12.894], [1.218, 3.517, 12.894], [0.0, 1.407, 12.894], [2.437, 5.628, 12.894], [-1.218, 3.517, 12.894], [4.874, 1.407, 12.894], [3.655, 3.517, 12.894], [4.874, 0.0, 10.884], [3.655, 2.11, 10.884], [2.437, 0.0, 10.884], [2.437, 4.221, 10.884], [1.218, 2.11, 10.884], [0.0, 0.0, 10.884], [0.0, 4.221, 10.884], [6.092, 2.11, 10.884], [4.874, 4.221, 10.884], [0.0, 5.628, 8.823], [2.437, 1.407, 8.823], [-2.437, 5.628, 8.823], [1.218, 3.517, 8.823], [0.0, 1.407, 8.823], [2.437, 5.628, 8.823], [-1.218, 3.517, 8.823], [4.874, 1.407, 8.823], [3.655, 3.517, 8.823], [4.874, 0.0, 6.875], [3.655, 2.11, 6.875], [2.437, 0.0, 6.875], [2.437, 4.221, 6.875], [1.218, 2.11, 6.875], [0.0, 0.0, 6.875], [0.0, 4.221, 6.875], [6.092, 2.11, 6.875], [4.874, 4.221, 6.875]]}}, {"contact_thickness": "6 planes", "contact_strains": [-0.0109, -0.0109], "area_A2": 46.28, "weight": 0.5, "values": {"electron_barrier_eV": 0.329, "hole_barrier_eV": 2.135, "work_function_of_slab_underside_eV": 5.148, "vacuum_level_change_on_adding_sheet_eV": 0.075, "rigid_work_of_separation_J_per_m2": 3.248, "spacing_between_outer_planes_A": 1.789}, "largest_force_eV_per_A": 0.04, "structure_from_learned_potential": {"cell_A": [[7.31, 0.0, 0.0], [-3.655, 6.331, 0.0], [0.0, 0.0, 29.272]], "symbols": ["Sn", "S", "S", "Sn", "S", "S", "Sn", "S", "S", "Sn", "S", "S", "Co", "Co", "Co", "Co", "Co", "Co", "Co", "Co", "Co", "Co", "Co", "Co", "Co", "Co", "Co", "Co", "Co", "Co", "Co", "Co", "Co", "Co", "Co", "Co", "Co", "Co", "Co", "Co", "Co", "Co", "Co", "Co", "Co", "Co", "Co", "Co", "Co", "Co", "Co", "Co", "Co", "Co", "Co", "Co", "Co", "Co", "Co", "Co", "Co", "Co", "Co", "Co", "Co", "Co"], "positions_A": [[0.574, 5.952, 20.741], [0.62, 8.071, 22.196], [2.439, 7.037, 18.293], [-1.218, 9.137, 20.797], [-1.223, 11.265, 22.194], [0.347, 10.051, 18.368], [4.293, 5.952, 20.742], [4.249, 8.074, 22.193], [6.095, 7.339, 18.364], [2.434, 9.17, 20.744], [2.433, 11.246, 22.272], [4.526, 10.048, 18.366], [4.878, 0.002, 16.703], [3.672, 2.104, 16.957], [2.436, -0.044, 16.614], [2.436, 4.238, 16.959], [1.202, 2.102, 16.956], [-0.002, 0.0, 16.703], [-0.037, 4.243, 16.616], [6.092, 2.108, 16.704], [4.911, 4.243, 16.615], [0.0, 5.628, 14.747], [2.437, 1.407, 14.747], [-2.437, 5.628, 14.747], [1.218, 3.517, 14.747], [0.0, 1.407, 14.747], [2.437, 5.628, 14.747], [-1.218, 3.517, 14.747], [4.874, 1.407, 14.747], [3.655, 3.517, 14.747], [4.874, 0.0, 12.804], [3.655, 2.11, 12.804], [2.437, 0.0, 12.804], [2.437, 4.221, 12.804], [1.218, 2.11, 12.804], [0.0, 0.0, 12.804], [0.0, 4.221, 12.804], [6.092, 2.11, 12.804], [4.874, 4.221, 12.804], [0.0, 5.628, 10.855], [2.437, 1.407, 10.855], [-2.437, 5.628, 10.855], [1.218, 3.517, 10.855], [0.0, 1.407, 10.855], [2.437, 5.628, 10.855], [-1.218, 3.517, 10.855], [4.874, 1.407, 10.855], [3.655, 3.517, 10.855], [4.874, 0.0, 8.898], [3.655, 2.11, 8.898], [2.437, 0.0, 8.898], [2.437, 4.221, 8.898], [1.218, 2.11, 8.898], [0.0, 0.0, 8.898], [0.0, 4.221, 8.898], [6.092, 2.11, 8.898], [4.874, 4.221, 8.898], [0.0, 5.628, 7.0], [2.437, 1.407, 7.0], [-2.437, 5.628, 7.0], [1.218, 3.517, 7.0], [0.0, 1.407, 7.0], [2.437, 5.628, 7.0], [-1.218, 3.517, 7.0], [4.874, 1.407, 7.0], [3.655, 3.517, 7.0]]}, "structure_after_dft": {"cell_A": [[7.31, 0.0, 0.0], [-3.655, 6.331, 0.0], [0.0, 0.0, 29.272]], "symbols": ["Sn", "S", "S", "Sn", "S", "S", "Sn", "S", "S", "Sn", "S", "S", "Co", "Co", "Co", "Co", "Co", "Co", "Co", "Co", "Co", "Co", "Co", "Co", "Co", "Co", "Co", "Co", "Co", "Co", "Co", "Co", "Co", "Co", "Co", "Co", "Co", "Co", "Co", "Co", "Co", "Co", "Co", "Co", "Co", "Co", "Co", "Co", "Co", "Co", "Co", "Co", "Co", "Co", "Co", "Co", "Co", "Co", "Co", "Co", "Co", "Co", "Co", "Co", "Co", "Co"], "positions_A": [[0.615, 5.982, 20.531], [0.646, 8.069, 22.063], [2.438, 7.035, 18.554], [-1.218, 9.145, 20.766], [-1.218, 11.297, 22.064], [0.437, 10.1, 18.728], [4.26, 5.982, 20.531], [4.228, 8.068, 22.063], [6.093, 7.234, 18.728], [2.437, 9.14, 20.531], [2.437, 11.255, 21.98], [4.438, 10.1, 18.728], [4.87, -0.002, 16.808], [3.679, 2.097, 17.102], [2.437, -0.024, 16.777], [2.437, 4.248, 17.102], [1.195, 2.097, 17.103], [0.004, -0.002, 16.807], [-0.021, 4.233, 16.777], [6.092, 2.115, 16.807], [4.895, 4.233, 16.777], [0.0, 5.628, 14.893], [2.437, 1.407, 14.893], [-2.437, 5.628, 14.893], [1.218, 3.517, 14.893], [0.0, 1.407, 14.893], [2.437, 5.628, 14.893], [-1.218, 3.517, 14.893], [4.874, 1.407, 14.893], [3.655, 3.517, 14.893], [4.874, 0.0, 12.831], [3.655, 2.11, 12.831], [2.437, 0.0, 12.831], [2.437, 4.221, 12.831], [1.218, 2.11, 12.831], [0.0, 0.0, 12.831], [0.0, 4.221, 12.831], [6.092, 2.11, 12.831], [4.874, 4.221, 12.831], [0.0, 5.628, 10.855], [2.437, 1.407, 10.855], [-2.437, 5.628, 10.855], [1.218, 3.517, 10.855], [0.0, 1.407, 10.855], [2.437, 5.628, 10.855], [-1.218, 3.517, 10.855], [4.874, 1.407, 10.855], [3.655, 3.517, 10.855], [4.874, 0.0, 8.782], [3.655, 2.11, 8.782], [2.437, 0.0, 8.782], [2.437, 4.221, 8.782], [1.218, 2.11, 8.782], [0.0, 0.0, 8.782], [0.0, 4.221, 8.782], [6.092, 2.11, 8.782], [4.874, 4.221, 8.782], [0.0, 5.628, 6.844], [2.437, 1.407, 6.844], [-2.437, 5.628, 6.844], [1.218, 3.517, 6.844], [0.0, 1.407, 6.844], [2.437, 5.628, 6.844], [-1.218, 3.517, 6.844], [4.874, 1.407, 6.844], [3.655, 3.517, 6.844]]}}], "notes_on_the_results": {"notes": ["a bond in the sheet has changed by over 10%, so the barriers only say where the free sheet's edges would lie"]}, "run_times": ["starting structure from the learned potential PET-MAD, 2 runs (57 to 66 atoms): 64 to 69 s each on 16 vCPUs (AMD EPYC).", "r²SCAN+rVV10 relaxation in our DFT code, 2 runs (57 to 66 atoms): 816 to 2,189 s each on 60 vCPUs (AMD EPYC, Intel Xeon).", "r²SCAN+rVV10 single point in our DFT code, 2 runs (57 to 66 atoms): 743 to 1,133 s each on 60 vCPUs (AMD EPYC).", "r²SCAN+rVV10 single points on the whole and its two parts in our DFT code, 2 runs (57 to 66 atoms): 234 to 348 s each on 60 vCPUs (AMD EPYC)."]}